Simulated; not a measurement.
{"subject": "A step of wet etching: the Si–O bond of Si(NH₂)₃–OSiH₃, attacked in water by OH⁻ with N(CH₃)₄⁺, with 3 further water molecules", "context": "The cluster is a free molecule that stands for one site of silicon oxynitride, with no lattice to hold it. The etchant is met in concentrated TMAH. Clusters and etchants are crossed systematically, so this needn't be a workable etch, and one step's rate isn't a film's etch rate.", "cluster_smiles": "N[Si:1](N)(N)[O:2][SiH3]", "etchant_smiles": "[OH-:3].C[N+](C)(C)C", "numbered_atoms": "1 is the centre, 2 leaves it, and 3 or an atom like it attacks. Protons on N, O, S and halogens are free to move, so the names are of the starting forms.", "total_charge": 0, "method": {"search": "A learned potential (OrbMol-v2), with a correction for the solvent that we fitted to DFT, searched at random for the complexes, intermediates and saddles, with protons passing directly or by way of the other molecules. It kept only paths on which the named etchant breaks the named bond, though a water may bind the centre too, and which leave the cluster's other bonds whole. So an attack by another of the molecules, on another bond or on a capping group may be faster. Most of that search ran on a quicker network that we taught to copy the potential, which then refined the lowest. All structures are closed shells, so no path by way of radicals, or of the solid's own electrons and holes, was searched.", "structures_and_vibrations": "B3LYP-D4 in PySCF, in a C-PCM continuum of water with SMD's radii (but at least 2 Å for metals), then converged the lowest candidates, followed each saddle downhill to both its ends by relaxations in short steps, and gave the vibrations, by differences of its forces. Its basis is def2-SVP on H to F, and def2-TZVP on heavier atoms without the main groups' f functions, with diffuse functions on N, chalcogens and halogens. Every structure, vibration and energy here is from DFT or beyond. ", "energies": "Final energies are single points by PySCF, in the def2-TZVPD basis with density fitting, in SMD's continuum of water at 25 °C, with SMD18's radii for Br and I and at least 2 Å for each metal. Elements past Kr have def2's scalar-relativistic core potentials, and there is no other relativity, no spin–orbit coupling and no counterpoise correction. The second continuum is C-PCM, with 1.2 times the van der Waals radii (1.32 Å for H, and at least 2.4 Å for metals) and no surface tensions. The values in a vacuum are on the same structures. There most ions with two or more negative charges don't bind their last electrons, which only the basis holds in. CCSD(T) is a composite estimate of its basis limit in a vacuum, with ωB97M-V's solvation energy added: Hartree–Fock in quadruple zeta, MP2's correlation extrapolated from triple and quadruple zeta (both by PySCF), and Psi4's DLPNO-CCSD(T) less its local MP2 in triple zeta, with its normal cut-offs, but for a tight one on pairs and looser ones on triples. The bases are jun-cc-pV(n+d)Z for H, B to F and Al to Cl, cc-pwCVnZ for the d block, and aug-cc-pwCVnZ less its highest diffuse shell for the heavier p block, with core potentials from Cu on. The d block's outer cores and the heavier p block's d shells are correlated, and other cores are frozen. On 14 small reactions of ours, the local approximation was 0.014 eV (0.6% of their mean size) from canonical CCSD(T) on average, and at most 0.04 eV (3%), and bound every complex a little too weakly.", "charges_and_bond_orders": "Charges, Wiberg's bond orders (both in intrinsic atomic orbitals) and frontier levels are ωB97M-V's in SMD. Atoms are numbered by their lines in that point's own structure, and angles are in degrees.", "free_energies": "A free energy adds to each method's energy the zero-point and thermal terms of a rigid rotor and harmonic oscillator, with Grimme's free-rotor entropy for soft modes, at 1 mol/L. Each state is the lowest arrangement that was found for it, with no symmetry number or entropy of conformers, so values are for one bond. Changes of conformer and of hydrogen bonds, the moves of protons away from an intermediate's centre or within the reactants' and products' complexes, and a metal's uptake of water are all taken to be fast.", "barriers_and_rates": "The barrier is the largest rise in free energy along the path, from the separate reactants, their complex, or any intermediate that is reached before that rise's top. B3LYP-D4, with estimated thermal terms, judges which minima off the path are so reached. But where such a minimum seemed deep enough to raise the barrier, and its way in lay within about 30 kJ/mol of that top, ωB97M-V at 25 °C settles it for all methods. Every method's barrier is along the path that is lowest by ωB97M-V, which needn't be its own lowest. Rates are Eyring's, with no tunnelling or recrossing. The continuum is that of pure water at 25 °C at every temperature, which is a rough stand-in for a hot or concentrated bath, and its own entropy is counted in the energy. Bringing molecules together costs a gas's entropy here, so a barrier from the separate reactants probably grows too fast with temperature, by roughly 15 kJ/mol in 100 K, and these rates give no reliable activation energy."}, "known_errors": "These calculations missed their check against measurements, in every method. On 31 measured rates of molecules in water, ωB97M-V's barriers are 13 kJ/mol (17%) off on average, which is over a hundredfold in rate. It orders 49 of 53 clearly different pairs of molecules' rates rightly, but its differences are about as far off as the measured ones are large. Against 19 etch rates of Si, Ge and their compounds, each taken as one site's barrier, it's 27 kJ/mol (30%) off, and orders only 16 of 21 clear pairs rightly, so it doesn't predict selectivities. Its 22 activation energies are 30 kJ/mol (51%) too low on average. No molecule tested an oxidation, fluoride's attack on Si, or any bond of Si or Ge but Si–O, and nothing tested HfO₂, ZrO₂, a low-k film or any III–V compound but AlN. For Si–O bonds, ωB97M-V's barriers are 13 kJ/mol (19%) too high on average for four methylsiloxanes with H₃O⁺ and OH⁻, but 30 (30%) too low against six etch rates of silica. Water's own path also runs in such a bath, so a barrier above water's doesn't mean that this etchant slows the step. In our own tests, three new searches in place of the one, with an earlier and less thorough way of following them up, moved 102 barriers by 4 kJ/mol (6%) on average, 13 of them by over 10, and by at most 26. Converging and vibrating the structures again in a triple-zeta basis on every atom moved 21 smaller cases' barriers by 1.2 kJ/mol (1.4%) on average, and by at most 4. The forces leave out the grid's response. Adding it, on a finer grid, moved 34 structures' free energies by 0.3 kJ/mol on average (0.4% of a typical barrier), and by at most 3.", "separate_reactants": {"about": "The zero of every level is the cluster alone at 1 mol/L, and the etchant together with its waters at 1 mol/L, each in the continuum. That leaves out the coming together of C₄H₁₂N⁺ and OH⁻ from a dilute bath, whose free energy is +6 kJ/mol by ωB97M-V at 1 mol/L, from three waters round each.", "cluster": {"centre": "Si2", "centre's_charge": 1.79, "centre's_neighbours": [{"atoms": "Si2–O5", "group": "O(Si), which leaves", "length_ang": 1.659, "bond_order": 0.67, "charge": -1.03, "hydrogen_bonds_accepted": 0}, {"atoms": "Si2–N1", "group": "NH₂", "length_ang": 1.719, "bond_order": 0.79, "charge": -1.06, "hydrogen_bonds_accepted": 0, "angle_from_the_leaving_atom": 104}, {"atoms": "Si2–N3", "group": "NH₂", "length_ang": 1.704, "bond_order": 0.83, "charge": -1.06, "hydrogen_bonds_accepted": 0, "angle_from_the_leaving_atom": 118}, {"atoms": "Si2–N4", "group": "NH₂", "length_ang": 1.715, "bond_order": 0.81, "charge": -1.06, "hydrogen_bonds_accepted": 0, "angle_from_the_leaving_atom": 103}], "highest_filled_eV": -9.337, "lowest_empty_eV": 0.83}, "etchant_with_its_waters": {"molecules": "C₄H₁₂N⁺ + OH⁻ + 3 H₂O", "highest_filled_eV": -9.823}}, "mechanism": "associative: the centre takes a new group, and the bond breaks afterwards", "lowest_path_found": [{"point": "the reactants' complex", "molecules": "Si₂H₉N₃O + C₄H₁₂N⁺ + OH⁻ + 3 H₂O", "free_energy_at_25_C_kJ_per_mol": {"ωB97M-V": 19.9, "PBE0-D3(BJ)": 15.2, "r²SCAN-D4": 15.8, "LC-ωPBE-D3(BJ)": 19.0, "ωB97M-V in C-PCM": 33.4}, "energy_without_thermal_terms_by_ωB97M-V_kJ_per_mol": -44.6, "centre": "Si2", "centre's_charge": 1.79, "centre's_neighbours": [{"atoms": "Si2–O5", "group": "O(Si), which leaves", "length_ang": 1.655, "bond_order": 0.69, "charge": -1.01, "hydrogen_bonds_accepted": 0}, {"atoms": "Si2–N1", "group": "NH₂", "length_ang": 1.721, "bond_order": 0.79, "charge": -1.02, "hydrogen_bonds_accepted": 1, "angle_from_the_leaving_atom": 115}, {"atoms": "Si2–N3", "group": "NH₂", "length_ang": 1.699, "bond_order": 0.84, "charge": -1.04, "hydrogen_bonds_accepted": 0, "angle_from_the_leaving_atom": 103}, {"atoms": "Si2–N4", "group": "NH₂", "length_ang": 1.73, "bond_order": 0.76, "charge": -1.03, "hydrogen_bonds_accepted": 1, "angle_from_the_leaving_atom": 111}]}, {"point": "saddle 1", "what": "Between the two ends of its descents, Si2–O15 forms and H38 moves from O15 to O13.", "unstable_mode_per_cm": "107i", "that_mode_mostly_changes": ["Si2–O15"], "free_energy_at_25_C_kJ_per_mol": {"ωB97M-V": 56.7, "PBE0-D3(BJ)": 58.7, "r²SCAN-D4": 55.0, "LC-ωPBE-D3(BJ)": 59.7, "ωB97M-V in C-PCM": 58.0}, "energy_without_thermal_terms_by_ωB97M-V_kJ_per_mol": -15.7, "centre": "Si2", "centre's_charge": 1.75, "centre's_neighbours": [{"atoms": "Si2–O5", "group": "O(Si), which leaves", "length_ang": 1.704, "bond_order": 0.62, "charge": -1.03, "hydrogen_bonds_accepted": 0}, {"atoms": "Si2–N1", "group": "NH₂", "length_ang": 1.751, "bond_order": 0.73, "charge": -1.02, "hydrogen_bonds_accepted": 1, "angle_from_the_leaving_atom": 97}, {"atoms": "Si2–N3", "group": "NH₂", "length_ang": 1.728, "bond_order": 0.78, "charge": -1.03, "hydrogen_bonds_accepted": 0, "angle_from_the_leaving_atom": 98}, {"atoms": "Si2–N4", "group": "NH₂", "length_ang": 1.73, "bond_order": 0.79, "charge": -1.05, "hydrogen_bonds_accepted": 0, "angle_from_the_leaving_atom": 99}, {"atoms": "Si2–O15", "group": "OH₂", "length_ang": 2.294, "bond_order": 0.21, "charge": -0.78, "hydrogen_bonds_accepted": 0, "angle_from_the_leaving_atom": 178}], "other_changing_bonds": [{"atoms": "O13–H38", "length_ang": 1.48, "bond_order": 0.24}, {"atoms": "O15–H38", "length_ang": 1.05, "bond_order": 0.62}], "other_imaginary_modes_counted_as_real_per_cm": ["21i"]}, {"point": "intermediate 1", "what": "an adduct", "molecules": "Si₂H₁₀N₃O₂⁻ + C₄H₁₂N⁺ + 3 H₂O", "free_energy_at_25_C_kJ_per_mol": {"ωB97M-V": 20.9, "PBE0-D3(BJ)": 21.3, "r²SCAN-D4": 18.3, "LC-ωPBE-D3(BJ)": 23.4, "ωB97M-V in C-PCM": 14.9}, "energy_without_thermal_terms_by_ωB97M-V_kJ_per_mol": -65.5, "centre": "Si2", "centre's_charge": 1.73, "centre's_neighbours": [{"atoms": "Si2–O5", "group": "O(Si), which leaves", "length_ang": 1.802, "bond_order": 0.5, "charge": -1.04, "hydrogen_bonds_accepted": 0}, {"atoms": "Si2–N1", "group": "NH₂", "length_ang": 1.779, "bond_order": 0.69, "charge": -0.99, "hydrogen_bonds_accepted": 1, "angle_from_the_leaving_atom": 90}, {"atoms": "Si2–N3", "group": "NH₂", "length_ang": 1.785, "bond_order": 0.69, "charge": -0.99, "hydrogen_bonds_accepted": 1, "angle_from_the_leaving_atom": 90}, {"atoms": "Si2–N4", "group": "NH₂", "length_ang": 1.744, "bond_order": 0.78, "charge": -1.04, "hydrogen_bonds_accepted": 0, "angle_from_the_leaving_atom": 90}, {"atoms": "Si2–O7", "group": "OH", "length_ang": 1.818, "bond_order": 0.51, "charge": -0.92, "hydrogen_bonds_accepted": 1, "angle_from_the_leaving_atom": 178}]}, {"point": "saddle 2", "what": "Between the two ends of its descents, Si2–O5 breaks.", "unstable_mode_per_cm": "166i", "that_mode_mostly_changes": ["Si2–O5"], "free_energy_at_25_C_kJ_per_mol": {"ωB97M-V": 39.2, "PBE0-D3(BJ)": 41.3, "r²SCAN-D4": 36.9, "LC-ωPBE-D3(BJ)": 44.8, "ωB97M-V in C-PCM": 39.0}, "energy_without_thermal_terms_by_ωB97M-V_kJ_per_mol": -41.4, "centre": "Si2", "centre's_charge": 1.75, "centre's_neighbours": [{"atoms": "Si2–O5", "group": "O(Si), which leaves", "length_ang": 2.353, "bond_order": 0.2, "charge": -1.06, "hydrogen_bonds_accepted": 1}, {"atoms": "Si2–N1", "group": "NH₂", "length_ang": 1.724, "bond_order": 0.81, "charge": -1.04, "hydrogen_bonds_accepted": 0, "angle_from_the_leaving_atom": 83}, {"atoms": "Si2–N3", "group": "NH₂", "length_ang": 1.776, "bond_order": 0.69, "charge": -1.01, "hydrogen_bonds_accepted": 1, "angle_from_the_leaving_atom": 173}, {"atoms": "Si2–N4", "group": "NH₂", "length_ang": 1.752, "bond_order": 0.73, "charge": -0.99, "hydrogen_bonds_accepted": 1, "angle_from_the_leaving_atom": 81}, {"atoms": "Si2–O15", "group": "OH", "length_ang": 1.672, "bond_order": 0.7, "charge": -0.92, "hydrogen_bonds_accepted": 0, "angle_from_the_leaving_atom": 78}], "other_imaginary_modes_counted_as_real_per_cm": ["28i"]}, {"point": "the products' complex", "molecules": "SiH₇N₃O + C₄H₁₂N⁺ + SiH₃O⁻ + 3 H₂O", "free_energy_at_25_C_kJ_per_mol": {"ωB97M-V": -9.3, "PBE0-D3(BJ)": -14.2, "r²SCAN-D4": -15.3, "LC-ωPBE-D3(BJ)": -8.1, "ωB97M-V in C-PCM": -8.4}, "energy_without_thermal_terms_by_ωB97M-V_kJ_per_mol": -77.6, "centre": "Si2", "centre's_charge": 1.79, "centre's_neighbours": [{"atoms": "Si2–O5", "group": "O(Si), which leaves", "length_ang": 3.655, "bond_order": 0, "charge": -1.04, "hydrogen_bonds_accepted": 3}, {"atoms": "Si2–N1", "group": "NH₂", "length_ang": 1.725, "bond_order": 0.79, "charge": -1.03, "hydrogen_bonds_accepted": 1}, {"atoms": "Si2–N3", "group": "NH₂", "length_ang": 1.737, "bond_order": 0.75, "charge": -1.02, "hydrogen_bonds_accepted": 1}, {"atoms": "Si2–N4", "group": "NH₂", "length_ang": 1.715, "bond_order": 0.82, "charge": -1.05, "hydrogen_bonds_accepted": 0}, {"atoms": "Si2–O15", "group": "OH", "length_ang": 1.642, "bond_order": 0.75, "charge": -0.91, "hydrogen_bonds_accepted": 1}]}], "barrier": {"at_25_C_kJ_per_mol": {"ωB97M-V": 56.7, "PBE0-D3(BJ)": 58.7, "r²SCAN-D4": 55.0, "LC-ωPBE-D3(BJ)": 59.7, "ωB97M-V in C-PCM": 58.0}, "range_over_the_methods_kJ_per_mol": 4.7, "that_range_as_percent_of_ωB97M-V's_barrier": 8, "by_ωB97M-V_it_runs": "from the separate reactants to saddle 1", "its_parts_by_ωB97M-V_kJ_per_mol": {"energy_in_a_vacuum": -30.9, "the_continuum": 15.2, "zero_point_energy": 13.1, "thermal_enthalpy": -4.0, "minus_T_times_entropy": 63.4}, "the_same_rise_by_the_structures'_B3LYP-D4_kJ_per_mol": 67.0}, "rates": [{"celsius": 25, "barrier_by_ωB97M-V_kJ_per_mol": 56.7, "log10_of_the_rate_per_second_with_1_mol_per_L_of_etchant_with_its_parts_together": {"ωB97M-V": 2.9, "PBE0-D3(BJ)": 2.5, "r²SCAN-D4": 3.2, "LC-ωPBE-D3(BJ)": 2.3, "ωB97M-V in C-PCM": 2.6}}, {"celsius": 80, "barrier_by_ωB97M-V_kJ_per_mol": 68.3, "log10_of_the_rate_per_second_with_1_mol_per_L_of_etchant_with_its_parts_together": {"ωB97M-V": 2.8, "PBE0-D3(BJ)": 2.5, "r²SCAN-D4": 3.0, "LC-ωPBE-D3(BJ)": 2.3, "ωB97M-V in C-PCM": 2.6}}], "other_minima": [{"point": "intermediate 2", "what": "an adduct", "molecules": "Si₂H₁₁N₃O₂ + C₄H₁₂N⁺ + OH⁻ + 2 H₂O", "free_energy_at_25_C_kJ_per_mol": {"ωB97M-V": -1.1, "PBE0-D3(BJ)": 2.5, "r²SCAN-D4": -5.6, "LC-ωPBE-D3(BJ)": 1.9, "ωB97M-V in C-PCM": -1.7}, "energy_without_thermal_terms_by_ωB97M-V_kJ_per_mol": -81.4, "centre": "Si2", "centre's_charge": 1.74, "centre's_neighbours": [{"atoms": "Si2–O5", "group": "O(Si), which leaves", "length_ang": 1.743, "bond_order": 0.56, "charge": -1.04, "hydrogen_bonds_accepted": 0}, {"atoms": "Si2–N1", "group": "NH₃", "length_ang": 2.114, "bond_order": 0.35, "charge": -0.76, "hydrogen_bonds_accepted": 0, "angle_from_the_leaving_atom": 178}, {"atoms": "Si2–N3", "group": "NH₂", "length_ang": 1.759, "bond_order": 0.73, "charge": -1.01, "hydrogen_bonds_accepted": 1, "angle_from_the_leaving_atom": 94}, {"atoms": "Si2–N4", "group": "NH₂", "length_ang": 1.731, "bond_order": 0.79, "charge": -1.04, "hydrogen_bonds_accepted": 0, "angle_from_the_leaving_atom": 93}, {"atoms": "Si2–O13", "group": "OH", "length_ang": 1.665, "bond_order": 0.71, "charge": -0.95, "hydrogen_bonds_accepted": 0, "angle_from_the_leaving_atom": 94}]}], "net_reaction": {"about": "That bond's reaction with the neutral reagent, between separate molecules in the continuum with no explicit water, each at 1 mol/L but for water, which is pure. Against eight measured equilibria, ωB97M-V's net reactions are 28 kJ/mol (109%) too favourable for the four in which HF replaces a borate's OH, and 6 (47%) off on average for the rest.", "smiles": "N[Si](N)(N)O[SiH3] + O >> N[Si](N)(N)O + O[SiH3]", "free_energy_at_25_C_kJ_per_mol": {"ωB97M-V": 6.8, "PBE0-D3(BJ)": 7.5, "r²SCAN-D4": 6.6, "LC-ωPBE-D3(BJ)": 8.8, "CCSD(T)": 8.6, "ωB97M-V in C-PCM": 7.3}, "energy_without_thermal_terms_by_ωB97M-V_kJ_per_mol": 20.9}, "other_saddles_or_held_points": {"about": "These are the structures' own B3LYP-D4 energies, with no thermal terms, above the reactants' complex. None is on the paths above.", "list": [{"between": ["intermediate 2", "a side reaction's product"], "is_a_saddle": true, "energy_kJ_per_mol": -2.0, "changing_bonds_ang": ["Si–N 2.15", "O–H 1.14", "O–H 1.30"]}, {"between": ["intermediate 2", "intermediate 1"], "is_a_saddle": true, "energy_kJ_per_mol": 8.4, "changing_bonds_ang": ["N–H 1.37", "O–H 1.16"]}, {"between": ["the products' complex", "a side reaction's product"], "is_a_saddle": true, "energy_kJ_per_mol": 33.5, "changing_bonds_ang": ["Si–N 1.96", "Si–O 2.46"]}]}, "starts_in_the_search": 8180, "series": ["Si–OSiH₃, with OH or NH₂ on the centre, in which what changes is the number of NH₂ groups on the centre", "Si(NH₂)₃ bound to SiH₃ through a bridge, in which what changes is the bridge", "Si(NH₂)₃–OSiH₃ with each etchant"], "structures_ang": {"the separate cluster": ["N 0.515 0.556 1.552", "Si 0.456 -0.465 0.170", "N 1.905 -0.155 -0.669", "N 0.337 -2.172 0.287", "O -0.969 -0.055 -0.574", "Si -1.861 1.277 -0.934", "H 1.341 0.540 2.148", "H -0.322 0.682 2.118", "H 2.292 0.783 -0.733", "H 2.198 -0.735 -1.451", "H 1.093 -2.695 0.724", "H -0.562 -2.594 0.513", "H -2.486 1.834 0.292", "H -1.013 2.325 -1.558", "H -2.925 0.875 -1.884"], "the reactants' complex": ["N -0.306 -3.253 -1.878", "Si -0.559 -1.651 -1.301", "N 0.899 -0.786 -1.424", "N -1.155 -1.868 0.308", "O -1.614 -0.754 -2.206", "Si -3.200 -0.477 -2.527", "O 2.283 -4.074 -0.771", "C -1.638 1.998 0.224", "N -0.468 2.453 1.044", "C -0.936 3.424 2.085", "C 0.534 3.120 0.151", "C 0.168 1.270 1.711", "O 3.182 -1.856 0.437", "O 3.617 0.718 0.227", "O 1.129 -2.131 2.108", "H -0.042 -3.357 -2.858", "H -0.997 -3.965 -1.641", "H 0.893 0.220 -1.566", "H 1.720 -1.086 -0.898", "H -1.558 -1.052 0.766", "H 2.740 1.126 0.206", "H -3.831 -1.686 -3.114", "H -3.286 0.642 -3.494", "H -3.923 -0.110 -1.284", "H 2.621 -3.235 -0.334", "H -2.109 2.878 -0.229", "H -2.345 1.479 0.881", "H -1.273 1.321 -0.554", "H -0.071 3.743 2.678", "H -1.392 4.283 1.580", "H -1.672 2.921 2.724", "H 0.054 3.978 -0.333", "H 0.866 2.393 -0.600", "H 1.382 3.449 0.763", "H 1.016 1.622 2.309", "H -0.579 0.786 2.350", "H 0.510 0.577 0.935", "H 1.925 -2.026 1.500", "H 3.997 -2.174 0.852", "H 3.435 -0.280 0.308", "H -1.764 -2.670 0.477", "H 0.353 -2.077 1.505", "H 1.395 -3.832 -1.120"], "saddle 1": ["N -0.551 -3.544 1.080", "Si -0.907 -1.940 0.476", "N 0.268 -1.192 -0.548", "N -1.930 -0.888 1.392", "O -2.017 -2.400 -0.732", "Si -2.802 -1.759 -2.006", "O 2.127 -4.163 0.302", "C -0.492 4.225 -0.633", "N -0.156 2.765 -0.621", "C -1.323 1.973 -1.132", "C 0.159 2.334 0.780", "C 1.034 2.517 -1.499", "O 2.969 -1.949 1.559", "O 3.501 0.291 0.310", "O 0.574 -1.380 2.136", "H -1.249 -4.245 0.833", "H -0.354 -3.616 2.077", "H 1.198 -0.975 -0.207", "H 0.316 -1.522 -1.509", "H -2.933 -0.993 1.258", "H 2.681 0.801 0.376", "H -3.763 -2.764 -2.530", "H -1.862 -1.394 -3.100", "H -3.558 -0.535 -1.627", "H 1.162 -4.035 0.483", "H -1.363 4.387 0.014", "H -0.722 4.521 -1.664", "H 0.372 4.785 -0.258", "H -1.052 0.911 -1.090", "H -2.188 2.173 -0.488", "H -1.530 2.285 -2.162", "H 0.395 1.265 0.763", "H -0.720 2.518 1.408", "H 1.017 2.914 1.139", "H 1.880 3.095 -1.109", "H 1.261 1.445 -1.479", "H 0.787 2.838 -2.517", "H 1.575 -1.622 1.931", "H 3.503 -2.082 2.355", "H 3.311 -0.570 0.813", "H -1.723 -0.679 2.364", "H 0.576 -0.426 2.299", "H 2.531 -3.373 0.764"], "intermediate 1": ["N 1.104 1.088 0.458", "Si -0.600 1.598 0.459", "N -1.289 2.152 2.010", "N -1.528 1.554 -1.017", "O -1.107 -0.093 0.826", "Si -1.037 -1.145 2.047", "O -0.099 3.319 0.153", "C 0.603 -0.983 -2.799", "N 0.093 -2.322 -2.358", "C -1.343 -2.197 -1.944", "C 0.906 -2.809 -1.197", "C 0.208 -3.298 -3.490", "O 1.698 4.257 1.966", "O 0.037 1.711 4.367", "O 2.385 1.604 2.863", "H 0.337 3.428 -0.703", "H 1.917 1.360 2.007", "H -2.152 1.673 2.264", "H -1.471 3.154 2.048", "H -1.813 2.412 -1.480", "H -2.171 0.791 -1.201", "H 0.327 -1.262 2.640", "H -1.424 -2.500 1.564", "H -1.967 -0.795 3.161", "H 2.047 3.426 2.351", "H 0.488 -0.275 -1.972", "H 1.659 -1.087 -3.076", "H 0.012 -0.654 -3.662", "H -1.703 -3.187 -1.640", "H -1.920 -1.826 -2.800", "H -1.400 -1.492 -1.107", "H 0.511 -3.781 -0.878", "H 0.822 -2.079 -0.384", "H 1.950 -2.904 -1.517", "H -0.398 -2.931 -4.327", "H 1.262 -3.369 -3.783", "H -0.161 -4.272 -3.148", "H 1.653 1.605 3.520", "H 1.033 3.935 1.300", "H 1.268 0.108 0.240", "H 1.734 1.655 -0.108", "H -0.439 1.889 3.490", "H -0.028 2.543 4.858"], "saddle 2": ["N 0.430 -1.097 -2.510", "Si 1.462 -1.291 -1.142", "N 2.028 -2.968 -1.277", "N 3.033 -0.515 -1.140", "O 0.799 0.920 -0.683", "Si 0.633 2.162 -1.686", "O 3.894 -0.518 1.466", "C -2.855 2.265 0.700", "N -2.974 0.785 0.911", "C -4.401 0.437 1.208", "C -2.109 0.378 2.066", "C -2.530 0.066 -0.329", "O 1.832 1.487 1.719", "O 3.739 -3.374 0.917", "O 0.741 -1.457 0.357", "H 0.122 -1.939 -2.990", "H -0.282 -0.375 -2.544", "H 1.291 -3.670 -1.191", "H 2.548 -3.185 -2.128", "H 3.050 0.460 -1.430", "H 3.753 -1.026 -1.652", "H 0.417 3.455 -0.962", "H -0.532 2.019 -2.619", "H 1.828 2.376 -2.566", "H 4.795 -0.166 1.496", "H -1.807 2.502 0.487", "H -3.491 2.548 -0.147", "H -3.183 2.774 1.614", "H -4.711 0.974 2.112", "H -4.469 -0.646 1.365", "H -5.018 0.739 0.354", "H -2.472 0.885 2.968", "H -1.077 0.679 1.851", "H -2.174 -0.710 2.184", "H -3.171 0.383 -1.160", "H -1.484 0.327 -0.525", "H -2.629 -1.012 -0.158", "H 1.440 1.302 0.817", "H 2.569 0.847 1.781", "H 3.136 -3.260 0.126", "H 3.873 -2.460 1.235", "H 0.330 -0.617 0.609", "H 3.626 -0.486 0.493"], "the products' complex": ["N 3.092 -2.278 0.728", "Si 1.513 -2.007 0.091", "N 0.482 -2.078 1.487", "N 1.274 -3.077 -1.229", "O 1.846 1.574 0.746", "Si 1.476 3.071 0.288", "O 1.152 0.294 3.010", "C -4.030 0.780 -0.062", "N -2.563 0.600 -0.313", "C -2.312 -0.779 -0.845", "C -1.810 0.789 0.969", "C -2.099 1.612 -1.317", "O 0.661 -0.033 -3.182", "O 4.277 0.416 0.858", "O 1.279 -0.530 -0.587", "H 3.761 -2.816 0.179", "H 3.197 -2.493 1.718", "H 0.547 -2.919 2.061", "H -0.504 -1.869 1.333", "H 1.357 -4.080 -1.081", "H 0.547 -2.877 -1.913", "H 2.591 4.040 0.534", "H 1.157 3.168 -1.171", "H 0.284 3.623 1.006", "H 1.406 0.854 2.228", "H -4.350 0.034 0.675", "H -4.566 0.638 -1.008", "H -4.195 1.793 0.323", "H -2.649 -1.506 -0.098", "H -2.874 -0.898 -1.779", "H -1.238 -0.887 -1.027", "H -2.014 1.798 1.347", "H -2.150 0.034 1.687", "H -0.741 0.667 0.767", "H -2.664 1.467 -2.245", "H -1.029 1.460 -1.494", "H -2.280 2.614 -0.910", "H 1.481 -0.156 -3.683", "H 0.910 -0.224 -2.244", "H 3.961 -0.514 0.799", "H 3.430 0.936 0.820", "H 1.470 0.323 -0.052", "H 0.916 -0.566 2.587"], "intermediate 2": ["N -2.212 1.291 -0.457", "Si -1.705 0.164 1.258", "N -3.438 -0.097 1.398", "N -0.936 1.612 1.815", "O -1.318 -0.719 2.710", "Si -0.790 -2.241 2.927", "O -1.695 -1.206 -2.219", "C 1.951 1.667 -0.606", "N 2.743 0.419 -0.355", "C 2.328 -0.641 -1.332", "C 2.490 -0.061 1.043", "C 4.203 0.712 -0.528", "O -0.911 -0.897 0.250", "O -3.994 -1.738 -0.924", "O -0.480 0.873 -3.199", "H -2.681 2.172 -0.232", "H -1.395 1.522 -1.031", "H -4.074 0.644 1.108", "H -3.748 -0.456 2.299", "H -0.695 2.388 1.207", "H -0.303 1.554 2.607", "H -1.633 -3.255 2.234", "H 0.617 -2.441 2.484", "H -0.839 -2.543 4.384", "H -0.963 0.044 -2.850", "H 2.264 2.429 0.118", "H 0.889 1.435 -0.476", "H 2.147 2.004 -1.630", "H 2.919 -1.543 -1.136", "H 1.261 -0.843 -1.190", "H 2.516 -0.271 -2.346", "H 2.801 0.724 1.741", "H 3.075 -0.974 1.207", "H 1.420 -0.267 1.150", "H 4.369 1.057 -1.555", "H 4.767 -0.209 -0.338", "H 4.489 1.491 0.189", "H -3.842 -1.255 -0.075", "H -1.190 -0.995 -0.718", "H -2.840 0.768 -1.072", "H -3.156 -1.572 -1.447", "H -1.095 1.271 -3.831", "H -1.315 -2.018 -2.584"]}, "run_times": ["search by a learned potential (OrbMol-v2) plus a model of solvation (43 atoms): 1,108 s on 32 vCPUs (AMD EPYC).", "convergence of saddles, with the descents to their ends, by B3LYP-D4 in C-PCM water, in PySCF, 5 runs (43 atoms): 1,518 to 5,423 s each on 16 vCPUs (AMD EPYC, Intel Xeon).", "relaxation of the lowest candidates by B3LYP-D4 in C-PCM water, in PySCF, 4 runs (43 atoms): 1,091 to 1,519 s each on 16 vCPUs (AMD EPYC).", "vibrations by B3LYP-D4 in C-PCM water, in PySCF, 12 runs (43 atoms): 865 to 1,514 s each on 32 vCPUs (AMD EPYC, Intel Xeon).", "search by a learned potential (OrbMol-v2) plus a model of solvation, 3 runs (12 to 28 atoms): 99 to 2,044 s each on 16 vCPUs (AMD EPYC).", "relaxation of the lowest candidates by B3LYP-D4 in C-PCM water, in PySCF, 4 runs (3 to 15 atoms): 17 to 290 s each on 4 vCPUs (AMD EPYC, Intel Xeon).", "vibrations by B3LYP-D4 in C-PCM water, in PySCF, 2 runs (15 to 28 atoms): 116 to 659 s each on 16 vCPUs (AMD EPYC).", "relaxation of the lowest candidates by B3LYP-D4 in C-PCM water, in PySCF (28 atoms): 419 s on 8 vCPUs (AMD EPYC).", "search by a learned potential (OrbMol-v2) plus a model of solvation, 2 runs (3 to 6 atoms): 10 to 18 s each on 4 vCPUs (AMD EPYC).", "vibrations by B3LYP-D4 in C-PCM water, in PySCF, 3 runs (3 to 12 atoms): 7 to 191 s each on 4 vCPUs (AMD EPYC).", "def2-TZVPD single points in PySCF, in four functionals in SMD water, and in ωB97M-V also in C-PCM and a vacuum, 6 runs (43 atoms): 1,668 to 2,202 s each on 8 vCPUs (AMD EPYC, Intel Xeon).", "def2-TZVPD single points in PySCF, in four functionals in SMD water, and in ωB97M-V also in C-PCM and a vacuum, 5 runs (3 to 28 atoms): 18 to 758 s each on 4 vCPUs (AMD EPYC)."]}